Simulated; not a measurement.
{"formula": "KAgAl2Br8", "space_group": "P-3", "property": "Bader charges", "method": {"name": "r²SCAN+rVV10, with Bader's analysis of the density", "program": "our DFT code", "known_error": "In our tests on over 100 crystals, our DFT code's and VASP's mean charges of an element differed by 0.01 e in the median, and by about 0.3 e at most, in perchlorates, where our DFT code's match a calculation with all the electrons."}, "notes": ["Sites are numbered by element in the order of the structure's list, and are given only where an element's atoms differ by 0.05 e or more.", "A Bader charge is not an oxidation state: in a salt it's usually smaller, and in an alloy it also counts how the atoms share the space.", "Our own script averages the atoms' charges, and gives any maximum of the density on a bond between two like atoms of a non-metal or metalloid to those atoms.", "The remaining notes are on the crystal's structure and ground state.", "r²SCAN+rVV10 puts Cu's and Ag's filled d levels too high, so such a compound's gap is typically 1 to 2 eV too narrow, and can close."], "structure": {"cell": {"a": 6.654, "c": 9.606}, "sites": [["K", "1a", 0, 0, 0], ["Ag", "1b", 0, 0, 0.5], ["Al", "2d", "1/3", "2/3", 0.2464], ["Br", "2d", "1/3", "2/3", 0.0067], ["Br", "6g", -0.0006, 0.3381, 0.3195]], "relaxed_in": "r²SCAN+rVV10", "starting_structure": "a calculated one from the Alexandria database"}, "values": {"mean_charges_e": {"K": 0.9, "Ag": 0.56, "Al": 2.36, "Br": -0.77}, "charges_of_unlike_sites_e": {"Br1": -0.81, "Br2": -0.76}, "mean_basin_volumes_Å3": {"K": 25.6, "Ag": 19.9, "Al": 5.3, "Br": 39.0}}, "ground_state": {"method": "r²SCAN+rVV10", "program": "our DFT code", "energy_above_hull_meV_per_atom": 6, "magnetic_order": "none"}, "run_times": {"this_property": ["Our DFT code, r²SCAN+rVV10 single point with Bader charges (12 atoms, 150 k-points): 12 s on 16 vCPUs (Intel Xeon)."]}}